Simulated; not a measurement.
{"formula": "PdSeICl", "space_group": "P-1", "property": "orbital make-up of the electronic states", "method": {"name": "r²SCAN+rVV10, with Löwdin's projections of the states", "program": "our DFT code", "known_error": "In our tests on 61 crystals, our DFT code and VASP agreed within 0.05 eV on a centre and 1 point on a share nine times in ten, but another choice of orbitals often changes a share by 10 to 60% of itself, and typically moves a centre by 0.1 eV, or by 0.3 for an early metal's d and 0.7 for a metal's p."}, "notes": ["Our DFT code projects the states on free atoms' orbitals, made orthogonal by Löwdin's method, and our own script averages over energy, so counts and shares are approximate.", "A shell's centre is the mean energy of the middle 80% of its filled states, over all its element's atoms, and its marks are the means around their 10% and 90% points. Its count includes its share of the bonds, so a formally empty shell has one too.", "Energies are from the valence-band top, and states are counted down to −12 eV, or −17 for Se 4p, I 5p and Cl 3p. A shell may have gaps between its marks, so its centre is a mean and needn't be a level. Weight in a distant band can pull a mark far out, and the centre too.", "The shares of the highest filled and the lowest empty state are means over any states that are degenerate with them. Those within 0.3 eV can differ, since a flatter band nearby can outweigh that state.", "The rest of the states lies in shells that aren't named, such as most elements' outer s, or in no orbital, as between the atoms. Most metals' empty p shells aren't projected on, so their neighbours' counts and shares take in part of that weight.", "These states are calculated without spin–orbit coupling, which would split I 5p and Se 4p."], "caution": "The crystal's structure or ground state is in some doubt; see the notes after the results.", "structure": {"cell": {"a": 4.111, "b": 6.599, "c": 8.778, "alpha": 113.87, "beta": 93.08, "gamma": 98.61}, "sites": [["Pd", "2i", 0.2385, 0.2525, 0.5038], ["Se", "2i", 0.3556, 0.6559, 0.6573], ["I", "2i", 0.2883, 0.2856, 0.0731], ["Cl", "2i", 0.1271, 0.8535, 0.3211]], "relaxed_in": "r²SCAN+rVV10", "starting_structure": "a calculated one, made by putting other elements into a structure from the Materials Project or the Crystallography Open Database and relaxing it with the learned potential PET-OMat"}, "values": {"filled_shells": {"Pd 4d": {"electrons_per_atom": 8.9, "centre_eV": -2.58, "lower_mark_eV": -5.1, "upper_mark_eV": -1.0}, "Se 4p": {"electrons_per_atom": 4.0, "centre_eV": -4.06, "lower_mark_eV": -6.2, "upper_mark_eV": -1.2}, "I 5p": {"electrons_per_atom": 5.0, "centre_eV": -2.07, "lower_mark_eV": -5.0, "upper_mark_eV": -0.5}, "Cl 3p": {"electrons_per_atom": 5.4, "centre_eV": -3.53, "lower_mark_eV": -5.3, "upper_mark_eV": -1.3}}, "shares_within_0.3_eV_of_the_valence_band_top_percent": {"I 5p": 75, "Pd 4d": 9, "Se 4p": 9, "Cl 3p": 3, "the rest": 3}, "shares_within_0.3_eV_of_the_conduction_band_bottom_percent": {"Se 4p": 36, "Pd 4d": 31, "I 5p": 16, "Cl 3p": 10, "the rest": 7}, "shares_of_the_highest_filled_state_percent": {"I 5p": 78, "Se 4p": 10, "Pd 4d": 8, "Cl 3p": 2, "the rest": 3}, "shares_of_the_lowest_empty_state_percent": {"Se 4p": 37, "Pd 4d": 34, "I 5p": 14, "Cl 3p": 8, "the rest": 7}}, "ground_state": {"method": "r²SCAN+rVV10", "program": "our DFT code", "energy_above_hull_meV_per_atom": 31, "magnetic_order": "none"}, "notes_on_the_results": {"notes": ["The remaining notes are on the crystal's structure and ground state.", "The crystal's relaxation moved far from the starting structure.", "In our tests on compounds of Rh, Ir, Pd, Pt or Au with oxygen or a halogen, so narrow a gap in r²SCAN+rVV10 was typically 45 to 65% narrower than HSE06's, which may itself be too wide."]}, "run_times": {"this_property": ["Our DFT code, r²SCAN+rVV10 single point with density of states (8 atoms, 140 k-points, 882-point k-mesh for the density of states): 51 s on 16 vCPUs (Intel Xeon)."]}}